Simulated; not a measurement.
{"formula": "Ag2Ga2TeSe3", "space_group": "C2", "property": "point defect", "of": {"defect": "Te vacancy"}, "method": {"name": "r²SCAN+rVV10 supercell at one k-point, searched from several starting structures in PBEsol, corrected for its size, and set against HSE06's band edges", "program": "VASP 6.6.1, with our DFT code for the band edges and the permittivity, and pydefect 0.10.1 for the correction", "known_error": "Seven anion vacancies' levels were 0.6 eV from measured ones on average; formation energies were 0.5 eV off for Schottky and Frenkel pairs, nearly all in halides, and a like calculation of neutral oxygen vacancies was 0.8 eV off."}, "notes": ["Charges from +2 to −2 were calculated, in a supercell of 48 atoms whose images lie 11.1 Å apart. There, at one mean-value k-point, away from Γ, VASP relaxed 13 defect structures with PBEsol, and then, with r²SCAN+rVV10, the best at each charge that the defect held. A relaxation stops, often at its first step in the second functional, once it is predicted to gain under 4 meV more in the first or 8 meV in the second, and that gain is counted. One that runs out of steps may have up to 50 meV left. The size correction (after Kumagai and Oba) uses a static permittivity of 10.8 to 11.1 by axis.", "The remaining notes are on the crystal's structure and ground state.", "r²SCAN+rVV10 puts Cu's and Ag's filled d levels too high, so such a compound's gap is typically 0.6 to 1.1 eV too narrow, and can close."], "caution": "Some of these results are doubtful; see the notes after them.", "structure": {"cell": {"a": 12.629, "b": 6.01, "c": 6.144, "beta": 117.71}, "sites": [["Ag", "4c", 0.1343, 0, 0.8754], ["Ga", "4c", 0.1276, 0.4748, 0.3867], ["Te", "2a", 0, 0.7146, 0], ["Se", "2b", 0, 0.2561, 0.5], ["Se", "4c", 0.251, 0.2306, 0.286]], "relaxed_in": "r²SCAN+rVV10", "starting_structure": "a calculated one from the Materials Project"}, "values": {"host_band_gap_eV": 1.37, "stable_charges": [2, 0, -1, -2], "transition_levels": [{"charges": "+2/0", "above_valence_band_eV": 0.4, "below_conduction_band_eV": 0.97}, {"charges": "0/-1", "above_valence_band_eV": 0.63, "below_conduction_band_eV": 0.73}, {"charges": "-1/-2", "above_valence_band_eV": 1.2, "below_conduction_band_eV": 0.17}], "formation_energy_with_fermi_level_at_valence_band_top_eV": {"+2": 1.43, "+1": 2.34, "0": 2.22, "-1": 2.85, "-2": 4.05}, "formation_energy_with_fermi_level_in_mid_gap_eV": 2.17, "growth_for_these_energies": {"favours_the_defect": "most", "chemical_potentials_from_elements_at_0_K_eV": {"Te": -0.24}, "in_equilibrium_with": ["the phases into which the crystal would decompose, in its place", "elemental Ag", "solid Ga₂Se₃ from the Materials Project"]}, "opposite_growth": {"chemical_potentials_from_elements_at_0_K_eV": {"Te": 0.0}, "in_equilibrium_with": ["the phases into which the crystal would decompose, in its place", "elemental Te"], "adds_to_formation_energy_eV": 0.24}, "unpaired_electrons": {"+2": 0, "0": 0, "-1": 1, "-2": 0}, "capture_of_a_carrier": {"charge_before": 0, "captures": "electron", "zero_phonon_line_eV": 0.73, "relaxation_energy_eV": 0.93, "mean_phonon_energy_meV": null, "huang_rhys_factor": null, "classical_barrier_to_nonradiative_capture_eV": null, "emission_peak_if_radiative_eV": null, "emission_width_at_300_K_eV": null}}, "ground_state": {"method": "r²SCAN+rVV10", "program": "our DFT code", "energy_above_hull_meV_per_atom": 12, "magnetic_order": "none"}, "notes_on_the_results": {"notes": ["Aligned by the mean electrostatic potential, HSE06's valence-band top lies 0.32 eV below r²SCAN+rVV10's, and its conduction-band bottom 0.25 eV above r²SCAN+rVV10's, whose gap is 0.79 eV with the supercell's settings. These values leave out spin–orbit coupling, which narrows the ground state's gap by 0.07 eV. Unless it is said below, a deep level stays put while those edges move, so its depth changes by that edge's shift.", "The level (+2/0) takes more than one electron at once (negative U), and there the charge +1 lies 0.51 eV higher.", "At a charge of +2, its 2 nearest Ga (at first 2.60 Å away) move about 0.75 Å outwards, and its 2 nearest Ag (at first 2.76 Å away) move about 0.45 Å outwards. At a charge of 0, its 2 nearest Ga (at first 2.60 Å away) move about 0.6 Å inwards, and its 2 nearest Ag (at first 2.76 Å away) move about 0.45 Å outwards. At a charge of −1, with one unpaired electron and 52% of the atoms' spin on two Ga, two Se and one Ag, one Ag atom nearby moves 1.5 Å towards the site, and then has 2 Ga at 2.66 to 2.98 Å, 2 Ag at 2.74 to 3.41 Å and 2 Se at 2.79 to 2.98 Å, while one other Ag atom moves 1.5 Å towards the site. At a charge of −2, one Ag atom nearby moves 1.5 Å towards the site, and then has 2 Ga at 2.59 to 2.99 Å, 1 Ag at 2.79 Å and 2 Se at 2.80 to 2.97 Å, while one other Ag atom moves 1.5 Å towards the site.", "These energies put the crystal 12 meV per atom above its competing phases of other formulas, which is within the functional's error, so it is taken as level with them, which narrows the chemical potentials' range or fixes them.", "At a charge of 0 the defect can capture an electron from the conduction-band bottom, which frees 0.73 eV. The atoms then rearrange, by 33.3 amu^½ Å in mass-weighted distance, and give 0.93 eV to phonons, which is more than that, so it gives off no light. Of that relaxation, 0.05 eV is the correction for the cell's size, mostly for the ions' polarisation beyond it. The motion and its forces are only those within the cell. An atom moves by 1.5 Å or more, so that distance is too long if a like site lies nearer. By the forces that set off that motion, the phonons' mean energy is 7 meV, and so the Huang–Rhys factor is 139. The two states' parabolas cross 0.01 eV up, which is the classical barrier to capture without light. Any error in HSE06's gap passes into these energies. One pair of parabolas doesn't describe so long a move, so the phonons' energy, the Huang–Rhys factor and the barrier can't be trusted. In our tests in GaN, this method's emission peaks were 0.15 to 0.9 eV too low.", "That near the conduction-band bottom, and at so high a charge, (−1/−2) may not lie in the gap at all, given the error of the correction for the cell's size.", "The level (−1/−2) lies inside r²SCAN's own conduction band, and would leave the gap if it moved with that edge to HSE06's. Only the nearest neighbours are listed, so longer bonds may be left out."]}, "run_times": {"this_property": ["Our DFT code, r²SCAN single point, 2 runs (8 atoms): 11 s (48 k-points) and 19 s (200 k-points) on 4 vCPUs.", "Our DFT code, r²SCAN single point with band energies, 3 runs (8 atoms): from 8 s (120 k-points, bands at 5 k-points) to 81 s (120 k-points, bands at 194 k-points) on 4 vCPUs, summing to 1.7 min.", "Our DFT code, HSE06 single point with band energies (8 atoms, 75 k-points, bands at 2 k-points): 1.7 min on 16 vCPUs (AMD EPYC).", "Our DFT code, r²SCAN DFPT Γ-point phonons, permittivity and Born charges with their ground state (8 atoms, 120 k-points, 7×7×7 k-mesh for the density and further k-points of its own for the field's response): 2.9 min on 16 vCPUs (AMD EPYC).", "pydefect, finite-size charge corrections, 16 runs: 2 to 3 s each on 4 vCPUs, summing to 36 s.", "Its runs, timed or not, include those on the perfect crystal, and any on an element, but not those behind its hull of competing phases."]}}